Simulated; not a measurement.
{"material": "amorphous Si₆₄P₂₀B₉Al₇ oxide", "family": "silicate glasses and oxynitrides", "design": {"base": "Si", "second": "Al", "second_percent": 7, "third": "B", "third_percent": 9, "fourth": "P", "fourth_percent": 20, "nitrogen": 0}, "nominal_atomic_percent": {"Al": 2.32, "B": 2.98, "O": 66.89, "P": 6.62, "Si": 21.19}, "method": "One cell of this glass, which learned potentials quenched from the melt and DFT then relaxed. One cell's values scatter about the glass's. Springs kept the hot anions from pairing. So fast a quench leaves more disorder than a real glass has, and the composition may really crystallise or unmix. VASP then calculated the cells in r²SCAN+rVV10 at one k-point, without spin. A learned potential proposes how the ions follow a strain or a field, and directions in which it slides are pinned. That can leave one cell's modulus a fifth too high. The moduli are Voigt's averages, an upper bound. Neighbours are counted within 1.32 times the cation's usual distance to its three nearest anions, and their means are over the cations. The mean bond length averages each kind of bond's median. The formation energy is from the elements' crystals and molecules, with no correction. The electrons' responses are plain r²SCAN's. The spectrum is of independent electrons on a finer mesh, with the empty bands raised by HSE06's shift. Tauc's line is fitted where α is 30,000 to 200,000 per cm, and no gap is given where it ends well below the cells' lowest transitions. The index is at 633 nm, from ε∞ in a finite field, with that spectrum's dispersion.", "check_against_measurements": {"summary": "Against measurements on dense films and bulk glasses of oxides and oxynitrides, this method's mean error, and its root-mean-square error in a change, were: density 1% low and 5% (45 cases); Young's modulus 18% low and 21% (29 cases); index 1% high and 3% (34 cases); dielectric constant κ 3% low and 37% (76 cases); Tauc gap 13% low and 23% (31 cases, and 1 with no value). Over amorphous materials of all sorts, they were 1% high and 2% for 50 bond lengths, and 1% high and 13% for 53 coordination numbers. No formation energy or thermal conductivity was compared.", "properties": {"density": {"bar": "met", "least_change_taken_as_resolved": "12%"}, "Young's modulus": {"bar": "missed, with an error in a change of 21% (23% among films), against a bar of 11% and 64% for predicting no change", "least_change_taken_as_resolved": "26%"}, "refractive index": {"bar": "missed, with an error in a change of 4.1% among films, against a bar of 3.5% and 19% for predicting no change", "least_change_taken_as_resolved": "7%"}, "dielectric constant κ": {"bar": "missed, with an error in a change of 37% (45% among films), against a bar of 15% and 90% for predicting no change", "least_change_taken_as_resolved": "45%"}, "Tauc gap": {"bar": "missed, with an error in a change of 23%, against a bar of 9% and 39% for predicting no change", "least_change_taken_as_resolved": "26%"}, "mean bond length": {"bar": "missed, with an error in a change of 2.7% among films, against a bar of 2% and 22% for predicting no change", "least_change_taken_as_resolved": "4%"}, "mean coordination number": {"bar": "missed, with an error in a change of 13% (15% among films), against a bar of 10% and 69% for predicting no change", "least_change_taken_as_resolved": "17%"}}}, "atoms_in_the_cell": {"Al": 2, "B": 3, "O": 69, "P": 7, "Si": 22}, "density_g_per_cm3": 2.345, "youngs_modulus_gpa": 65.539, "mean_coordination": 3.941, "mean_bond_length_angstrom": 1.596, "formation_energy_ev_per_atom": -2.79, "static_dielectric_constant": 4.063, "refractive_index": 1.492, "tauc_gap_ev": 7.45, "bulk_modulus_gpa": 37.274, "shear_modulus_gpa": 27.15, "electronic_dielectric_constant": 2.201, "hse06_gap_between_levels_at_gamma_ev": 6.2, "failures": [], "structure_from_the_learned_potential": {"cubic_cell_side_angstrom": 11.27, "positions_angstrom": {"Al": [[2.417, 8.949, 7.118], [3.986, 5.153, 5.52]], "B": [[4.554, 9.735, 5.258], [7.859, 10.129, 8.293], [6.725, 2.731, 4.417]], "O": [[10.694, 7.14, 5.236], [4.969, 11.039, 4.97], [7.348, 11.23, 8.892], [9.32, 4.232, 0.144], [2.305, 3.764, 0.089], [0.287, 1.007, 8.656], [2.826, 8.397, 2.666], [9.069, 2.013, 1.48], [5.778, 5.736, 0.551], [10.277, 6.592, 1.006], [1.117, 8.358, 0.75], [4.668, 3.894, 1.944], [8.82, 9.35, 8.888], [2.26, 3.068, 2.607], [10.995, 1.129, 6.012], [1.432, 7.354, 7.758], [3.497, 1.502, 0.012], [2.937, 2.984, 9.002], [10.537, 11.168, 2.046], [5.658, 5.072, 6.15], [1.241, 2.926, 7.091], [10.689, 9.294, 3.762], [3.049, 4.835, 6.934], [7.534, 9.801, 7.002], [10.009, 8.739, 11.091], [9.947, 2.762, 7.833], [1.873, 10.642, 7.647], [3.963, 3.763, 4.463], [4.241, 1.469, 3.054], [9.137, 2.811, 5.384], [10.795, 2.095, 3.471], [0.144, 9.9, 9.292], [9.479, 0.027, 10.458], [6.492, 8.406, 1.191], [9.97, 5.088, 6.706], [3.642, 8.153, 0.077], [0.377, 4.571, 1.536], [8.379, 9.828, 2.318], [0.443, 2.032, 0.996], [9.356, 4.705, 2.706], [6.357, 2.696, 5.734], [7.138, 10.85, 0.24], [2.829, 10.474, 0.93], [3.921, 9.376, 6.365], [7.85, 2.033, 10.456], [7.672, 4.091, 7.276], [9.941, 9.445, 6.257], [6.91, 3.562, 0.968], [1.966, 0.081, 10.114], [0.323, 6.878, 9.99], [4.879, 3.684, 10.749], [7.368, 6.255, 2.487], [3.078, 8.818, 8.936], [5.202, 7.428, 9.496], [9.222, 0.231, 4.286], [1.195, 4.984, 8.723], [2.816, 6.498, 9.737], [6.681, 1.541, 3.754], [4.518, 10.713, 10.257], [7.989, 8.847, 4.727], [1.287, 8.988, 5.722], [5.407, 3.277, 7.993], [7.047, 3.872, 3.725], [8.374, 5.795, 4.856], [5.837, 10.698, 2.449], [3.402, 6.593, 4.729], [4.836, 8.816, 4.264], [4.827, 6.827, 2.596], [8.585, 7.469, 6.793]], "P": [[6.16, 3.806, 6.863], [8.461, 8.898, 6.112], [3.838, 7.827, 9.794], [5.548, 4.234, 0.752], [1.446, 6.486, 8.976], [3.355, 11.246, 10.935], [1.129, 11.009, 8.862]], "Si": [[2.61, 8.82, 1.146], [1.36, 3.335, 1.323], [10.539, 1.493, 1.973], [6.958, 9.936, 1.576], [5.437, 0.492, 3.609], [9.635, 10.358, 3.167], [7.883, 0.416, 10.363], [10.011, 1.554, 4.787], [6.137, 6.927, 1.715], [11.118, 7.621, 0.116], [7.996, 5.145, 3.465], [8.343, 2.961, 0.405], [3.409, 2.965, 10.514], [11.094, 8.73, 5.239], [10.129, 5.031, 1.341], [2.212, 3.938, 7.885], [9.912, 9.839, 9.956], [9.444, 6.382, 5.888], [9.145, 3.693, 6.778], [3.784, 3.012, 3.108], [3.921, 7.649, 3.662], [0.001, 1.966, 7.361]]}}, "structure_relaxed_by_dft": {"cubic_cell_side_angstrom": 11.276, "positions_angstrom": {"Al": [[2.372, 8.867, 7.031], [3.951, 5.209, 5.517]], "B": [[4.516, 9.805, 5.257], [8.209, 10.206, 8.278], [6.729, 2.723, 4.432]], "O": [[10.717, 6.992, 5.144], [4.973, 11.093, 4.953], [7.536, 11.186, 8.927], [9.267, 4.219, 0.163], [2.233, 3.778, 0.099], [0.441, 1.016, 8.667], [2.826, 8.553, 2.609], [9.002, 2.018, 1.53], [5.774, 5.751, 0.571], [10.177, 6.592, 0.974], [1.064, 8.27, 0.781], [4.613, 3.958, 1.954], [9.38, 9.665, 8.749], [2.23, 3.053, 2.601], [11.016, 1.1, 6.04], [1.338, 7.404, 7.765], [3.453, 1.537, 11.239], [2.89, 3.094, 8.998], [10.493, 11.152, 2.039], [5.617, 5.069, 6.172], [1.188, 2.982, 7.085], [10.706, 9.175, 3.656], [2.984, 4.926, 6.925], [7.767, 9.738, 7.07], [9.98, 8.82, 11.129], [9.917, 2.662, 7.875], [1.473, 10.358, 7.551], [3.908, 3.82, 4.467], [4.293, 1.535, 3.047], [9.068, 2.687, 5.429], [10.745, 2.055, 3.498], [0.484, 10.148, 9.864], [9.569, 0.176, 10.597], [6.469, 8.413, 1.184], [9.986, 4.959, 6.695], [3.58, 8.21, 0.018], [0.311, 4.579, 1.569], [8.347, 9.765, 2.384], [0.374, 2.038, 1.015], [9.29, 4.741, 2.72], [6.294, 2.694, 5.731], [7.258, 10.819, 0.264], [2.594, 10.52, 0.665], [3.856, 9.494, 6.368], [7.791, 2.039, 10.486], [7.639, 4.044, 7.269], [10.087, 9.323, 6.155], [6.843, 3.557, 0.989], [2.562, 0.131, 9.563], [0.209, 6.931, 9.967], [4.821, 3.733, 10.773], [7.268, 6.286, 2.581], [3.141, 8.809, 8.85], [5.139, 7.301, 9.538], [9.266, 0.113, 4.336], [1.098, 5.037, 8.705], [2.701, 6.544, 9.746], [6.743, 1.524, 3.775], [4.776, 10.731, 10.608], [8.014, 8.715, 4.801], [1.396, 8.776, 5.514], [5.366, 3.263, 7.994], [7.01, 3.871, 3.741], [8.338, 5.746, 4.923], [5.842, 10.734, 2.425], [3.381, 6.646, 4.703], [4.787, 8.866, 4.272], [4.731, 6.897, 2.543], [8.746, 7.398, 6.862]], "P": [[6.116, 3.792, 6.865], [8.601, 8.802, 6.135], [3.801, 7.806, 9.768], [5.504, 4.261, 0.768], [1.342, 6.532, 8.979], [3.473, 0.011, 10.882], [1.266, 11.006, 8.852]], "Si": [[2.531, 8.874, 1.07], [1.297, 3.34, 1.341], [10.478, 1.478, 1.99], [6.961, 9.927, 1.583], [5.466, 0.521, 3.591], [9.645, 10.289, 3.16], [7.95, 0.43, 10.413], [10.0, 1.474, 4.821], [6.086, 6.95, 1.729], [11.033, 7.633, 0.12], [7.94, 5.159, 3.507], [8.281, 2.959, 0.44], [3.352, 3.023, 10.511], [11.173, 8.571, 5.103], [10.068, 5.037, 1.352], [2.148, 4.014, 7.87], [10.139, 10.038, 10.119], [9.49, 6.275, 5.895], [9.109, 3.594, 6.809], [3.754, 3.053, 3.115], [3.859, 7.731, 3.63], [0.012, 1.948, 7.383]]}}, "run_times": ["melt and quench on the learned potential PET-MAD-S 1.6 (with VASP's single points, to correct its pressure), 6 runs (99 to 103 atoms): 8,040 to 12,022 s each on 4 vCPUs (AMD EPYC).", "r²SCAN+rVV10 relaxation in VASP, 6 runs (99 to 103 atoms): 195 to 684 s each on 16 vCPUs (AMD EPYC, Intel Xeon).", "r²SCAN response to a field in VASP, 4 runs (99 to 103 atoms): 1,130 to 1,933 s each on 16 vCPUs (AMD EPYC).", "r²SCAN+rVV10 force constants in VASP, 4 runs (99 to 103 atoms): 431 to 839 s each on 16 vCPUs (AMD EPYC, Intel Xeon).", "r²SCAN+rVV10 elastic constants in VASP, 6 runs (99 to 103 atoms): 913 to 1,209 s each on 16 vCPUs (AMD EPYC).", "HSE06 levels in VASP, 4 runs (99 to 103 atoms): 103 to 301 s each on 16 vCPUs (AMD EPYC, Intel Xeon).", "r²SCAN optical spectrum in VASP, 4 runs (99 to 103 atoms): 447 to 717 s each on 16 vCPUs (AMD EPYC).", "r²SCAN response to a field in VASP (again, by damped steps, as the Born charges had missed their sum rule) (99 atoms): 1,089 s on 16 vCPUs (Intel Xeon)."]}